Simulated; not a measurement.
{"formula": "Rb2PoCl6", "space_group": "Fm-3m", "property": "electric field gradients and quadrupole couplings", "method": {"name": "r²SCAN+rVV10", "program": "dft", "known_error": "In our tests on 74 crystals, 83 quadrupole couplings of various elements lay typically 10% from the measured ones, and within 25% four times in five, though small ones can be far off."}, "notes": ["The gradients are for atoms at rest. Vzz is the tensor's principal value of largest size. A coupling is the size of eQVzz/h, for the isotope's tabulated quadrupole moment Q (Stone, IAEA, INDC(NDS)-0833, 2021).", "Spin–orbit coupling is left out, which can move the gradients at and beside Po. In our tests it moved some heavy elements' by next to nothing, and Bi's in Bi₂Se₃ by over half.", "The remaining notes are on the crystal's structure and ground state.", "Nearly all the compounds of Po from which the hull is built are copies of like elements' compounds, so a missing competing phase is likelier than usual.", "Without spin–orbit coupling, the gap in r²SCAN+rVV10 of a compound of Pb, Bi or Po can be far wider than the real one, as it is in PbTe and Bi₂Te₃.", "With spin–orbit coupling a gap in r²SCAN+rVV10 is usually too narrow, so it needn't be nearer the real one than the gap without."], "values": {"sites": {"Rb": {"Vzz_1e21_V_per_m2": 0.0}, "Po": {"Vzz_1e21_V_per_m2": 0.0}, "Cl": {"Vzz_1e21_V_per_m2": 13.2, "asymmetry": 0.0, "Vzz_axis": "along ⟨100⟩ (towards a neighbouring Po)", "isotope": "35Cl", "quadrupole_coupling_size_MHz": 26.0, "highest_NQR_line_MHz": 13.0}}}, "structure": {"cell": {"a": 10.251}, "sites": [["Rb", "8c", 0.25, 0.25, 0.25], ["Po", "4a", 0, 0, 0], ["Cl", "24e", 0.2534, 0, 0]], "relaxed_in": "r²SCAN+rVV10", "starting_structure": "a guess, made by putting other elements into another crystal's structure, with its cell estimated from like compounds, by learned potentials and a fit to DFT's volumes"}, "ground_state": {"method": "r²SCAN+rVV10", "program": "dft", "energy_above_hull_meV_per_atom": 0, "magnetic_order": "none"}, "notes_on_the_results": {"notes": ["Among the atoms of Cl, Vzz lies along 3 different directions.", "By Löwdin's projections, Cl's p orbital along the axis of Vzz holds 1.65 electrons, and the two across it 1.94 each on average. These counts move charge from anions to cations, so they compare only between sites with like neighbours, and to about 0.03 electron. In our tests such counts followed large changes of a gradient, but not always those of about 10%."]}, "run_times": {"this_property": ["r²SCAN+rVV10 single point with electric field gradients (9 atoms, 5×5×5 k-mesh): 11 s on 4 vCPUs (Intel Xeon).", "r²SCAN+rVV10 single point (9 atoms, 5×5×5 k-mesh): 19 s on 4 vCPUs (Intel Xeon).", "Together these used 2.0 vCPU-minutes."]}}